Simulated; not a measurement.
{"step": "star-C4* → CCC* + C*", "abbreviations": {"star-C4": "three bare carbon atoms around a fourth, C4"}, "face": "Ru(0001)", "about": "Part of a survey of atoms and small clusters of C, B, Si and P, some with N or O, which a precursor or co-reactant might leave in the thermal atomic layer deposition of Ru on itself. The slab was cut from the crystal at rev-vdW-DF2's lattice (a = 2.711, c = 4.276 Å), and is 6.4 Å thick, with its lowest 50% of atoms held. In rev-vdW-DF2's tests of this slab with Cl, CO and an adatom, a finer k-mesh than the energies' moved an energy of adsorption by up to 0.01 eV (0.5%), a wider cell (where the site was the same) by 0.01 eV (0.6%), and more held layers by 0.07 eV (3.3%), where the percentages are of those energies' mean size.", "method": "Plane-wave PAW DFT in our DFT code. rev-vdW-DF2 made the structures and vibrations, from starts that learned potentials proposed, and r²SCAN+rVV10, optB88-vdW and RPBE are single points on those structures. optB88-vdW is close kin to rev-vdW-DF2, so their agreement shows little, and RPBE has no dispersion, so it binds large fragments too weakly. A star marks what is adsorbed. Each fragment is alone in its cell on a clean face, where a film that grows is crowded and rough. Energies are electronic, with no zero-point energy unless they say so. The slab is Ru64, with its lowest 32 atoms held, in a cell of 1.02 nm² by 22.5 Å, with a dipole correction. Its k-mesh is 2×2 shifted for structures and 3×3 shifted for energies, which are extrapolated from a Gaussian smearing of 0.2 eV. Each energy had a search for lower electronic states. rev-vdW-DF2's also tested for a magnet, and the other methods have spin only where it found one. Wavenumbers are with the slab held still, so by the reduced mass the stretch of a bond to one of its atoms is too low, by up to about half where that atom is much the lighter. Reactants and products are each at their lowest found, and apart, from runs that aren't among those timed here. Atoms count as bonded within 1.22 times the sum of their covalent radii plus 0.1 Å, and hollows of different stacking aren't told apart.", "search": "The learned potential PET-MAD began 18 scans and 40 guesses with the bonds half made, and refined the lowest, which it also tried at 24 other places. Another learned potential climbed from 32 copies of the lowest tops. DFT tried 2 of the lowest paths, and a lower one may exist. Moves between sites and conformers are taken to be faster than the step. One calculator jumped between all these structures, which is the likely cause of any warning on its trajectory's energy.", "known_errors": ["Against 15 barriers of small molecules on Ru, Rh, Ir and NiAl, derived from measurements (three are those of functionals that match molecular beams, one of them RPBE), the mean absolute error was 0.41 eV (46% of the mean size) in rev-vdW-DF2, 0.50 (55%) in r²SCAN+rVV10, 0.35 (39%) in optB88-vdW and 0.16 (18%) in RPBE. On average rev-vdW-DF2 put the 7 from the gas 0.56 eV (77%) too low, the 5 splittings on the surface 0.29 eV (31%) too low and the 3 recombinations 0.28 eV (22%) too high. In rev-vdW-DF2, 29 differences between them of over 0.2 eV (0.87 on average) were 58% off, and 86% had the right sign. So rev-vdW-DF2 missed our pass mark (0.2 eV and 25%, with differences under 50% off and 85% right in sign). RPBE met it. Trends between faces are barely tested. No measured case had a halogen, a precursor or a large ligand, or was on Mo or a silicide.", "No measured case had B, Si, P, a bare cluster or a C–C scission, and the error in an energy of formation grows with each atom.", "A random 162 steps were searched again on PET-MAD alone, about three times as hard and from another seed. In rev-vdW-DF2 its top was over 0.1 eV lower (about 14% of a typical barrier) in 24, and that much higher in 11. Only 10 of the lower ones were converged saddles that lead to the products, and those were at most 0.5 eV lower.", "As a test of the program alone, VASP made r²SCAN+rVV10 single points on the same structures for 1099 steps of smaller fragments without spin. Its barriers differed from our DFT code's by a mean 0.004 eV (0.6% of their mean size), and by at most 0.03."], "outcome": "The top is a saddle that was converged on DFT's forces, with a negative curvature along its mode. DFT relaxations from its two sides gave the structures before and after it. Those could stop at 0.05 eV/Å, so either may be a shelf and no true minimum.", "top_above_the_reactants_eV": {"rev-vdW-DF2": 0.69, "r²SCAN+rVV10": 0.69, "optB88-vdW": 0.67, "RPBE": 0.72, "range": "0.05 eV, 7% of their mean size (0.02 eV without RPBE)"}, "reaction_energy_eV": {"rev-vdW-DF2": -0.64, "r²SCAN+rVV10": -0.83, "optB88-vdW": -0.68, "RPBE": -0.62, "range": "0.21 eV, 30% of their mean size (0.19 eV without RPBE)", "signs": "agree"}, "rates": {"about": "By transition-state theory, at kT/h over the highest in free energy of the top and the two sides, with no tunnelling, diffusion or count of equivalent paths. Where two fragments meet, a constant is per site, and is to be multiplied by both coverages. The adsorbate's atoms vibrate harmonically on a rigid slab, with imaginary modes and those under 50 cm⁻¹ raised to that, which understates the entropy of what is loosely bound.", "°C": [200, 300, 400], "forward": {"rev-vdW-DF2_zero_point_change_to_the_top_eV": -0.06, "rev-vdW-DF2_prefactor_over_the_top_at_300_°C_per_s": "1.3e+13", "log10_rate_constant_per_s": {"rev-vdW-DF2": [6.3, 7.6, 8.5], "r²SCAN+rVV10": [6.4, 7.6, 8.5], "optB88-vdW": [6.6, 7.8, 8.6], "RPBE": [6.0, 7.3, 8.2], "range": [0.6, 0.5, 0.4], "range_without_RPBE": [0.3, 0.2, 0.1]}}, "backward": {"rev-vdW-DF2_zero_point_change_to_the_top_eV": -0.03, "rev-vdW-DF2_prefactor_over_the_top_at_300_°C_per_s": "4.3e+12", "log10_rate_constant_per_s": {"rev-vdW-DF2": [-1.3, 1.2, 2.9], "r²SCAN+rVV10": [-3.3, -0.5, 1.5], "optB88-vdW": [-1.5, 1.0, 2.7], "RPBE": [-1.4, 1.1, 2.8], "range": [2.0, 1.7, 1.4], "range_without_RPBE": [2.0, 1.7, 1.4]}}}, "in_rev-vdW-DF2": {"apart": {"star-C4*": "C to 3 Ru (×3); C to 1 Ru", "C*": "C to 3 Ru", "CCC*": "C to 3 Ru (×2); C to 1 Ru"}, "along_the_path": {"before": {"eV_against_the_top_on_the_structures_mesh": -0.69, "parting_C1–C2_Å": 1.51, "bonded": "C to 3 Ru (×3); C to 1 Ru"}, "top": {"eV_against_the_top_on_the_structures_mesh": 0.0, "parting_C1–C2_Å": 2.13, "bonded": "C to 3 Ru (×3); C to 1 Ru"}, "after": {"eV_against_the_top_on_the_structures_mesh": -0.64, "parting_C1–C2_Å": 2.98, "bonded": "C to 3 Ru (×3); C to 1 Ru"}}, "at_the_top": {"bonds_to_the_slab_Å": {"C1–Ru(s)": [1.94, 1.94, 2.08], "C2–Ru(s)": [2.06], "C3–Ru(s)": [2.03, 2.06, 2.12], "C4–Ru(s)": [2.03, 2.06, 2.12]}, "own_bonds_Å": {"C2–C3": 1.44, "C2–C4": 1.44}, "bader_charge_e": -1.5, "bader_charges_e": {"C1": -0.53, "C2": -0.12, "C3": -0.42, "C4": -0.43}, "work_function_eV": {"clean": 5.3, "with_it": 5.58}, "d_band_centre_of_the_bonded_atoms_when_clean_eV": -1.46, "largest_move_of_a_slab_atom_Å": 0.16, "wavenumbers_cm-1": "425i 330 371 450 480 501 505 539 547 581 933 1100", "structure_Å": "C1 0.00 0.00 1.16; C2 0.00 2.02 1.86; C3 -1.26 2.44 1.33; C4 1.27 2.44 1.33; Ru(s) 1.43 -0.76 0.09; Ru(s) 0.00 1.61 -0.16; Ru(s) -1.43 -0.76 0.09; Ru(s) -1.35 4.04 0.09; Ru(s) -2.74 1.65 0.13; Ru(s) 2.74 1.65 0.13; Ru(s) 1.35 4.04 0.08"}}, "run_times": ["a search for a fragment's poses with the learned potential PET-MAD (68 atoms): 445 s on 16 vCPUs (Intel Xeon).", "a search for a step's saddles with the learned potential PET-MAD (68 atoms): 409 s on 16 vCPUs (Intel Xeon).", "rev-vdW-DF2 search for a saddle and its ends in our DFT code, with the learned potential PET-MAD choosing the steps (68 atoms): 392 s on 16 vCPUs (AMD EPYC).", "rev-vdW-DF2 relaxation of a slab in our DFT code (64 atoms): 29 s on 16 vCPUs (AMD EPYC).", "rev-vdW-DF2 single point on a slab in our DFT code, with a search for lower electronic states, 3 runs (64 to 68 atoms): 16 to 310 s each on 16 vCPUs (AMD EPYC).", "r²SCAN+rVV10 single point on a slab in our DFT code, with a search for lower electronic states, 2 runs (64 to 68 atoms): 126 to 130 s each on 16 vCPUs (AMD EPYC).", "optB88-vdW single point on a slab in our DFT code, with a search for lower electronic states, 2 runs (64 to 68 atoms): 32 to 57 s each on 16 vCPUs (AMD EPYC).", "RPBE single point on a slab in our DFT code, with a search for lower electronic states, 2 runs (64 to 68 atoms): 24 to 44 s each on 16 vCPUs (AMD EPYC).", "searches for saddles and their ends with a learned potential, and not DFT (68 atoms): 16 s on one shared H100.", "rev-vdW-DF2 force constants of an adsorbate by finite differences in our DFT code (68 atoms): 389 s on 16 vCPUs (Intel Xeon)."]}